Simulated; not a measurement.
{"material": "amorphous Al₈₁Hf₁₉ oxide", "family": "amorphous high-κ oxides", "design": {"base": "Al", "second": "Hf", "second_percent": 19, "third": null, "third_percent": 0, "fourth": null, "fourth_percent": 0, "nitrogen": 0}, "nominal_atomic_percent": {"Al": 31.21, "Hf": 7.32, "O": 61.46}, "method": "One cell of this glass, which learned potentials quenched from the melt and DFT then relaxed. One cell's values scatter about the glass's. Springs kept the hot anions from pairing. So fast a quench leaves more disorder than a real glass has, and the composition may really crystallise or unmix. VASP then calculated the cells in r²SCAN+rVV10 at one k-point, without spin. A cell counts as relaxed if no force is over 0.15 eV/Å. A learned potential proposes how the ions follow a strain or a field, and directions in which it slides are pinned. That can leave one cell's modulus a fifth too high. The moduli are Voigt's averages, an upper bound. Neighbours are counted within 1.32 times the cation's usual distance to its three nearest anions, and their means are over the cations. The mean bond length averages each kind of bond's median. The formation energy is from the elements' crystals and molecules, whose runs had their own cutoff and k-meshes, with no correction. The electrons' responses are plain r²SCAN's. The spectrum is of independent electrons on a finer mesh, with the empty bands raised by HSE06's shift. Tauc's line is fitted where α is 30,000 to 200,000 per cm, and no gap is given where it ends well below the cells' lowest transitions. The index is at 633 nm, from ε∞ in a finite field, with that spectrum's dispersion.", "check_against_measurements": {"summary": "Against measurements on dense films and bulk glasses of oxides and oxynitrides, this method's mean error, and its root-mean-square error in a change, were: density 1% low and 5% (45 cases); Young's modulus 18% low and 21% (29 cases); index 1% high and 3% (34 cases); dielectric constant κ 3% low and 37% (76 cases); Tauc gap 13% low and 23% (31 cases, and 1 with no value). Over amorphous materials of all sorts, they were 1% high and 2% for 50 bond lengths, and 1% high and 13% for 53 coordination numbers. No formation energy or thermal conductivity was compared.", "properties": {"density": {"bar": "met", "least_change_taken_as_resolved": "12%"}, "Young's modulus": {"bar": "missed, with an error in a change of 21% (23% among films), against a bar of 11% and 64% for predicting no change", "least_change_taken_as_resolved": "26%"}, "refractive index": {"bar": "missed, with an error in a change of 4.1% among films, against a bar of 3.5% and 19% for predicting no change", "least_change_taken_as_resolved": "7%"}, "dielectric constant κ": {"bar": "missed, with an error in a change of 37% (45% among films), against a bar of 15% and 90% for predicting no change", "least_change_taken_as_resolved": "57%"}, "Tauc gap": {"bar": "missed, with an error in a change of 23%, against a bar of 9% and 39% for predicting no change", "least_change_taken_as_resolved": "26%"}, "mean bond length": {"bar": "missed, with an error in a change of 2.7% among films, against a bar of 2% and 22% for predicting no change", "least_change_taken_as_resolved": "4%"}, "mean coordination number": {"bar": "missed, with an error in a change of 13% (15% among films), against a bar of 10% and 69% for predicting no change", "least_change_taken_as_resolved": "17%"}}}, "atoms_in_the_cell": {"Al": 32, "Hf": 7, "O": 62}, "density_g_per_cm3": 4.589, "youngs_modulus_gpa": 150.904, "mean_coordination": 4.923, "mean_bond_length_angstrom": 1.882, "formation_energy_ev_per_atom": -3.314, "static_dielectric_constant": 10.021, "refractive_index": 1.765, "tauc_gap_ev": 5.883, "bulk_modulus_gpa": 120.165, "shear_modulus_gpa": 58.458, "electronic_dielectric_constant": 3.057, "hse06_gap_between_levels_at_gamma_ev": 5.506, "failures": [], "structure_from_the_learned_potential": {"cubic_cell_side_angstrom": 10.405, "positions_angstrom": {"Al": [[2.606, 6.979, 1.89], [1.896, 8.117, 6.241], [4.25, 1.893, 8.408], [5.733, 9.926, 0.849], [8.695, 8.381, 7.077], [0.99, 5.65, 8.249], [2.215, 9.161, 3.16], [8.631, 5.031, 7.268], [2.797, 1.003, 0.561], [0.812, 10.054, 7.898], [6.541, 9.531, 4.1], [5.101, 1.856, 5.566], [4.81, 4.637, 4.782], [3.445, 6.107, 9.654], [9.984, 2.959, 4.966], [6.473, 8.036, 9.439], [2.43, 3.379, 6.258], [9.326, 4.366, 10.19], [7.046, 6.493, 5.309], [5.997, 4.719, 9.167], [9.556, 1.812, 7.199], [3.591, 9.205, 8.852], [0.869, 9.588, 0.497], [2.048, 1.606, 3.763], [8.462, 8.433, 2.132], [7.132, 2.641, 8.193], [1.344, 2.724, 8.946], [4.644, 0.998, 2.846], [4.507, 7.228, 4.373], [7.209, 3.28, 3.593], [4.508, 6.805, 7.258], [1.755, 4.52, 3.677]], "Hf": [[10.221, 2.385, 1.797], [6.3, 10.032, 7.116], [9.782, 9.868, 4.568], [8.531, 10.397, 10.189], [5.974, 5.822, 1.556], [9.414, 5.789, 3.144], [6.406, 2.584, 0.792]], "O": [[9.663, 4.55, 1.514], [5.499, 9.826, 2.625], [5.005, 8.885, 10.049], [5.766, 8.044, 7.624], [0.135, 3.103, 10.102], [9.435, 1.214, 5.59], [4.499, 1.257, 1.042], [7.873, 5.233, 4.411], [3.464, 7.932, 3.189], [1.712, 3.027, 2.702], [6.411, 1.66, 6.872], [1.04, 0.997, 0.871], [9.644, 5.348, 8.702], [6.605, 0.715, 10.25], [1.025, 6.772, 6.953], [7.785, 9.313, 5.853], [10.18, 9.227, 6.679], [3.864, 2.502, 6.786], [8.928, 2.812, 3.544], [7.701, 3.685, 9.886], [1.393, 9.055, 4.713], [5.258, 4.311, 0.431], [3.847, 1.841, 4.235], [8.279, 6.696, 6.63], [9.346, 3.504, 6.62], [9.633, 9.372, 1.199], [6.2, 7.813, 4.417], [0.396, 0.784, 3.408], [9.592, 7.754, 3.536], [5.506, 0.048, 5.251], [3.048, 4.49, 4.985], [8.425, 1.402, 8.431], [0.165, 4.627, 4.458], [7.267, 8.873, 0.671], [3.414, 7.481, 8.552], [4.498, 5.339, 8.39], [6.998, 4.194, 2.114], [5.936, 3.325, 4.884], [2.324, 9.416, 7.42], [6.232, 1.936, 2.77], [4.574, 0.178, 8.131], [5.441, 5.892, 5.881], [7.058, 4.383, 7.653], [1.606, 3.992, 7.692], [6.544, 6.343, 9.913], [2.885, 2.135, 9.516], [7.807, 9.02, 8.527], [2.86, 0.322, 2.683], [1.536, 5.895, 2.686], [7.798, 6.744, 2.055], [8.569, 1.635, 1.019], [1.594, 8.431, 1.654], [3.964, 6.512, 0.889], [10.368, 9.662, 9.34], [8.095, 9.762, 3.333], [2.539, 9.873, 10.101], [0.729, 1.427, 7.865], [1.783, 5.697, 9.78], [1.349, 2.434, 5.25], [4.884, 5.706, 3.382], [5.592, 2.783, 9.059], [3.534, 7.463, 5.844]]}}, "structure_relaxed_by_dft": {"cubic_cell_side_angstrom": 10.396, "positions_angstrom": {"Al": [[2.604, 6.97, 1.889], [1.902, 8.11, 6.225], [4.244, 1.897, 8.407], [5.724, 9.916, 0.851], [8.701, 8.365, 7.073], [0.986, 5.649, 8.233], [2.203, 9.161, 3.145], [8.621, 5.026, 7.25], [2.794, 0.999, 0.566], [0.828, 10.047, 7.893], [6.544, 9.524, 4.116], [5.094, 1.853, 5.563], [4.795, 4.641, 4.789], [3.435, 6.105, 9.644], [9.964, 2.94, 4.967], [6.471, 8.026, 9.428], [2.418, 3.365, 6.253], [9.312, 4.373, 10.176], [7.039, 6.486, 5.307], [5.988, 4.715, 9.161], [9.537, 1.787, 7.191], [3.599, 9.203, 8.833], [0.87, 9.576, 0.489], [2.041, 1.596, 3.759], [8.452, 8.426, 2.137], [7.13, 2.656, 8.184], [1.339, 2.727, 8.942], [4.646, 0.995, 2.841], [4.503, 7.23, 4.364], [7.203, 3.294, 3.599], [4.512, 6.807, 7.255], [1.745, 4.517, 3.676]], "Hf": [[10.21, 2.393, 1.791], [6.336, 10.057, 7.143], [9.772, 9.843, 4.566], [8.528, 10.378, 10.19], [5.97, 5.814, 1.555], [9.414, 5.788, 3.147], [6.413, 2.571, 0.791]], "O": [[9.651, 4.556, 1.509], [5.499, 9.816, 2.632], [5.006, 8.878, 10.034], [5.763, 8.055, 7.614], [0.125, 3.102, 10.093], [9.413, 1.21, 5.576], [4.506, 1.248, 1.033], [7.866, 5.217, 4.417], [3.454, 7.929, 3.184], [1.703, 3.025, 2.703], [6.403, 1.688, 6.858], [1.031, 0.994, 0.866], [9.633, 5.344, 8.688], [6.601, 0.702, 10.228], [1.007, 6.779, 6.94], [7.791, 9.301, 5.846], [10.173, 9.239, 6.675], [3.851, 2.493, 6.782], [8.92, 2.808, 3.535], [7.701, 3.665, 9.864], [1.401, 9.037, 4.707], [5.262, 4.304, 0.433], [3.838, 1.812, 4.235], [8.275, 6.691, 6.618], [9.332, 3.486, 6.63], [9.629, 9.348, 1.202], [6.199, 7.804, 4.413], [0.404, 0.762, 3.402], [9.581, 7.755, 3.556], [5.522, 0.053, 5.268], [3.033, 4.479, 4.984], [8.386, 1.364, 8.407], [0.157, 4.606, 4.458], [7.261, 8.864, 0.683], [3.405, 7.479, 8.542], [4.495, 5.341, 8.386], [7.004, 4.193, 2.11], [5.913, 3.326, 4.872], [2.337, 9.415, 7.395], [6.223, 1.939, 2.771], [4.584, 0.187, 8.13], [5.436, 5.893, 5.881], [7.045, 4.395, 7.644], [1.601, 3.991, 7.684], [6.548, 6.332, 9.904], [2.879, 2.138, 9.514], [7.814, 9.001, 8.525], [2.856, 0.328, 2.645], [1.521, 5.899, 2.696], [7.802, 6.738, 2.054], [8.558, 1.63, 1.018], [1.6, 8.422, 1.637], [3.962, 6.505, 0.887], [10.359, 9.649, 9.326], [8.087, 9.76, 3.33], [2.532, 9.874, 10.072], [0.722, 1.428, 7.866], [1.771, 5.694, 9.772], [1.34, 2.421, 5.244], [4.876, 5.704, 3.381], [5.589, 2.78, 9.053], [3.532, 7.45, 5.837]]}}, "run_times": ["melt and quench on the learned potential PET-MAD-S 1.6 (with VASP's single points, to correct its pressure), 6 runs (101 to 104 atoms): 5,452 to 6,946 s each on 4 vCPUs (AMD EPYC).", "r²SCAN+rVV10 relaxation in VASP, 6 runs (101 to 104 atoms): 208 to 394 s each on 16 vCPUs (AMD EPYC, Intel Xeon).", "r²SCAN response to a field in VASP, 4 runs (101 to 104 atoms): 683 to 1,228 s each on 16 vCPUs (AMD EPYC, Intel Xeon).", "r²SCAN+rVV10 force constants in VASP, 4 runs (101 to 104 atoms): 457 to 746 s each on 16 vCPUs (AMD EPYC, Intel Xeon).", "r²SCAN+rVV10 elastic constants in VASP, 6 runs (101 to 104 atoms): 639 to 912 s each on 16 vCPUs (AMD EPYC, Intel Xeon).", "HSE06 levels in VASP, 4 runs (101 to 104 atoms): 165 to 255 s each on 16 vCPUs (AMD EPYC).", "r²SCAN optical spectrum in VASP, 4 runs (101 to 104 atoms): 338 to 632 s each on 16 vCPUs (AMD EPYC, Intel Xeon)."]}